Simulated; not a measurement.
{"formula": "Sc2NbFe9", "space_group": "R-3m", "property": "plasma frequency and Fermi velocity", "method": {"name": "r²SCAN", "program": "The DFT code and BoltzTraP2 26.3.1", "known_error": "In our tests on 28 metals, its plasma frequencies missed the measured ones by 13% in the median and were mostly too high, most of all in the magnets Fe and FeSn, at 1.7 and 2.6 times the measured."}, "notes": ["BoltzTraP2 interpolated the bands from 968 irreducible k-points. The sums over the Fermi surface are at 300 K, without spin–orbit coupling. The plasma frequency is Drude's, unscreened. All electrons are taken to have one mean free path λ, which isn't calculated. Correlations that make electrons heavier are left out.", "These are the figures of the magnetic order that is given, and can change much with that order.", "The remaining notes are on the crystal's structure and ground state.", "r²SCAN puts the magnetic metals Cr, Fe and Co too low in energy beside many of their compounds, so one that has been made can seem unstable, most of all where that element is among its competing phases.", "r²SCAN can give a metal moments that are too large, or that the real one lacks, and can choose the wrong order."], "values": {"plasma_frequency_eV": 3.14, "rms_fermi_velocity_1e5_m_per_s": 3.22, "resistivity_times_mean_free_path_1e-16_ohm_m2": 17.3, "lowest_plasma_frequency_eV": 2.83, "highest_plasma_frequency_eV": 3.28, "resistivity_times_mean_free_path_along_best_axis_1e-16_ohm_m2": 15.7, "resistivity_times_mean_free_path_along_worst_axis_1e-16_ohm_m2": 21.9, "spin_polarisation_of_current_percent": 18}, "structure": {"cell": {"a": 4.905, "c": 23.915}, "sites": [["Sc", "6c", 0, 0, 0.1422], ["Nb", "3a", 0, 0, 0], ["Fe", "3b", 0, 0, 0.5], ["Fe", "6c", 0, 0, 0.333], ["Fe", "18h", 0.1661, 0.8339, 0.2505]], "relaxed_in": "r²SCAN", "starting_structure": "a calculated one from the Alexandria database"}, "ground_state": {"method": "r²SCAN", "program": "dft", "energy_above_hull_meV_per_atom": 103, "magnetic_order": "ferrimagnetic"}, "notes_on_the_results": {"notes": ["The plasma frequency is 3.28 eV in the ab plane and 2.83 along c, with a root mean square of 3.14.", "The resistivity times λ is 15.7 × 10⁻¹⁶ Ω m² in the ab plane and 21.9 along c, with a harmonic mean of 17.3.", "The mean plasma frequency is 2.41 eV for the majority spin and 2.01 eV for the minority spin, which add in squares. In these sums the two spins have 0.20 and 0.30 states per eV and atom, with root-mean-square velocities of 3.90 and 2.67 × 10⁵ m/s. With one relaxation time, the current's spin polarisation is 18%, in favour of the majority spin."]}, "run_times": {"this_property": ["r²SCAN single point with band energies, 9 runs (12 atoms, 500 k-points, spin-polarised): from 16 s (bands at 58 k-points) to 62 s (bands at 320 k-points) on 16 vCPUs, summing to 4.8 min.", "BoltzTraP2, band interpolation and Boltzmann transport, 4 runs (12 atoms): from 5 s (16 bands, 58 irreducible k-points) to 11 s (17 bands, 968 irreducible k-points) on 4 vCPUs (Intel Xeon), summing to 28 s.", "Together these used 78 vCPU-minutes."]}}